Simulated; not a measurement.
{"reaction": "[Ga(H₂O)₆]³⁺ + C₆H₅N₃ ⇌ [Ga(C₆H₅N₃)(H₂O)₅]³⁺ + H₂O", "what": "Binding of C₆H₅N₃, to give Ga(III) with 1 × benzotriazole, at a net charge of +3", "ligand": {"name": "benzotriazole", "as_a_neutral_molecule": "C₆H₅N₃", "SMILES_without_its_movable_protons,_and_with_its_donors_numbered": "c12ccccc1[n-:1][n:2][n:3]2"}, "about": "An equilibrium in water at 25 °C and infinite dilution, of the sort that decides what wet etches, cleans and polishes dissolve and keep in solution. A complex here has one central atom, and is given in its lowest form found, with whatever number of bound waters that has. Ions and ligands are crossed to fill series, so many of these species would really precipitate, polymerise or react further, or form too slowly to be seen, and none of that is considered.", "series": ["Binding of C₆H₅N₃, to give M(III) with 1 × benzotriazole, at a net charge of +3", "Binding of L, with a charge of 0, to give Ga(III) with 1 × L, at a net charge of +3", "Binding of C₆H₅N₃, to give Ga(III) with n × benzotriazole, at a net charge of +3"], "method": {"solvent": "There are two models of the water, both inside a continuum. The fuller one gives each solute 12 explicit outer waters, beyond any that are bound to its centre. The other has no outer waters. The continuum has no hydrogen bonds, and hydrates small or highly charged ions too weakly, so without outer waters a reaction that neutralises charge is often too favourable by many powers of ten.", "structures": "The learned potential OrbMol-v2, with a cheap continuum and corrections from DFT, searched the number of bound waters, the donors, the protons' places, the shape and the conformation. The lowest forms were then relaxed in B3LYP-D4 by PySCF, in C-PCM water with SMD's radii, with def2-SVP on H to F, def2-TZVP on heavier atoms (less the main groups' f functions), and diffuse functions on N, chalcogens and halogens. They were ranked by their free energy in ωB97M-V, the main method, less 8 kJ/mol for each bound water, which is our estimate of its gain from outer waters. The lowest was given outer waters, as were any close second and any likely form with one or two more bound waters, which may last only among outer ones. The lowest of those was then taken, by that method and the potential's vibrations, or by DFT's own where those were in doubt. It's used in every method. The model with no outer waters uses the form from which that cluster was begun, which needn't be its own lowest. Except under its clusters, a species is described below as it is with no outer waters.", "outer_waters": "The learned potential searched about 250 arrangements of the outer waters on that form, and B3LYP-D4 relaxed the whole of the likeliest cluster in which the solute keeps its protons and ligands. Its vibrations are from one-sided differences of DFT's forces, less the potential's estimate of their anharmonic error. A solute X has the chemical potential of X(H₂O)₁₂, less that of (H₂O)₁₂ at a twelfth of the liquid's concentration. One minimum so stands for the liquid's many arrangements. Bound waters may come off as it relaxes, which leaves more than 12 outer ones, and those further ones are subtracted at water's own chemical potential. The solute's conformation isn't searched again among the waters, so it may keep an inner hydrogen bond that they would really open. A free ligand, or an ion with only water's ligands, usually has the mean of two or three independent searches. Any CCSD(T) value with outer waters is ωB97M-V's, plus what CCSD(T) changes in the reaction without them, in which each proton is for this counted as H₃O⁺ less H₂O. There is none if a species has another form among the waters.", "free_energies": "All methods share the terms for nuclear motion: a rigid rotor with B3LYP-D4's unscaled harmonic vibrations, from differences of its forces, with Grimme's free-rotor entropy for modes under about 100 cm⁻¹. Small imaginary wavenumbers, which waters' nearly free turns often give, count as real. The terms include the spin's multiplicity and the symmetry number, which for a complex and its clusters is that of its donors on the nearest ideal polyhedron, halved if it's chiral and its ligand isn't. A linear complex has the whole molecule's, if that is larger. Other forms, conformers and orbital degeneracy aren't counted. Solutes are at 1 mol/L, and water is the pure liquid.", "energies": "Final energies are single points by PySCF, in the def2-TZVPD basis with density fitting, in SMD's continuum of water at 25 °C, with SMD18's radii for Br and I and at least 2 Å for each metal. Elements past Kr have def2's scalar-relativistic core potentials, and there is no other relativity, no spin–orbit coupling and no counterpoise correction. The second continuum is C-PCM, with 1.2 times the van der Waals radii (1.32 Å for H, and at least 2.4 Å for metals) and no surface tensions. The values in a vacuum are on the same structures. There most ions with two or more negative charges don't bind their last electrons, which only the basis holds in.", "water": "With outer waters, a water molecule's chemical potential is the step from (H₂O)₁₂ to (H₂O)₁₃, by the means of about 16 searches of each. Without them, it's that of one molecule in the continuum, at 55.34 mol/L.", "properties": "Charges, spins and Wiberg's bond orders are of ωB97M-V's orbitals in SMD, in intrinsic atomic orbitals that are built on the free atoms' Hartree–Fock orbitals. The frontier levels are that calculation's too, where the lowest empty one is often a diffuse state, and the dipole is about the centre of mass.", "tests": "Of 464 species that were searched again with twice the starts, 13 came out over 14 kJ/mol lower with outer waters, which is 2.5 powers of ten in a constant, and 13 as much higher. The largest fall was 25 kJ/mol. Of 925 searches of outer waters on ions that had several, 1 ended over 25 kJ/mol above their middle one, or the lower of two. Such a stray is left out, but wouldn't be noticed in a complex with a ligand, which nearly always has only one. In 189 reactions with no outer waters, ωB97M-V/def2-QZVPPD was 2.9 kJ/mol from the main method on average (4.2% of their free energies' mean size). In 189 reactions with no outer waters, ωB97M-V by Psi4 was 0.9 kJ/mol from the main method on average (1.3% of their free energies' mean size).", "runs": "The runs below include those on rival forms, whose warnings needn't apply to the forms that are used."}, "results": [{"model": "with 12 outer waters", "equation": "[Ga(H₂O)₆]³⁺ + C₆H₅N₃ ⇌ [Ga(C₆H₅N₃)(H₂O)₅]³⁺ + H₂O", "known_error": "Against 553 binding constants that were measured, or follow from measured constants, ωB97M-V's values with 12 outer waters were 2.5 powers of ten off on average (50% of their mean size), with a mean error of +1.8. The other methods' average misses were: PBE0-D3(BJ) 3.3, r²SCAN-D4 2.9, CCSD(T) 2.5 (on 131). Between like-charged cases that differ only in the ion or the ligand, the 2741 changes were off by 67% of their measured mean size, and 92% of the 1754 of a power of ten or more had the right sign. Within one oxidation state, the 2708 changes were off by 67% of their measured mean size, and 92% of the 1736 of a power of ten or more had the right sign. The check of ωB97M-V, whose marks were 2 powers of ten, 50% and 85%, was missed. For the 270 with a ligand that we class, like this one, as binding by one donor, the mean error was +0.3, with a standard deviation of 1.9. For the 7 with this ion, the mean error was +3.3, with a standard deviation of 3.2. Too few have this case's charges or this ligand to give an error for those.", "scatter": "Independent searches of one solute's outer waters scatter by about 6 kJ/mol, which here is a standard deviation of about 1.3 in the value.", "log₁₀ K of binding": {"ωB97M-V": -1.7, "PBE0-D3(BJ)": -1.3, "r²SCAN-D4": -1.9}, "agreement": "The 3 methods agree in sign, and span 0.6, or 35% of ωB97M-V's value. They share the structures and the model of the water, whose errors aren't in that spread."}, {"model": "with no outer waters", "equation": "[Ga(H₂O)₆]³⁺ + C₆H₅N₃ ⇌ [Ga(C₆H₅N₃)(H₂O)₅]³⁺ + H₂O", "known_error": "Against 553 binding constants that were measured, or follow from measured constants, ωB97M-V's values with no outer waters were 9.3 powers of ten off on average (185% of their mean size), with a mean error of +9.3. The other methods' average misses were: PBE0-D3(BJ) 10.0, r²SCAN-D4 10.1, LC-ωPBE-D3(BJ) 10.4, CCSD(T) 9.1 (on 188). Between like-charged cases that differ only in the ion or the ligand, the 2741 changes were off by 121% of their measured mean size, and 93% of the 1754 of a power of ten or more had the right sign. Within one oxidation state, the 2708 changes were off by 120% of their measured mean size, and 93% of the 1736 of a power of ten or more had the right sign. The check of ωB97M-V, whose marks were 2 powers of ten, 50% and 85%, was missed. For the 270 with a ligand that we class, like this one, as binding by one donor, the mean error was +6.9, with a standard deviation of 5.1. For the 7 with this ion, the mean error was +16.2, with a standard deviation of 8.6. Too few have this case's charges or this ligand to give an error for those.", "log₁₀ K of binding": {"ωB97M-V": 0.9, "PBE0-D3(BJ)": 1.6, "r²SCAN-D4": 0.9, "LC-ωPBE-D3(BJ)": 2.1}, "agreement": "The 4 methods agree in sign, and span 1.2. They share the structures and the model of the water, whose errors aren't in that spread.", "in_another_continuum": {"ωB97M-V in C-PCM": 2.6}}], "free_energy's_parts_kJ_per_mol": {"ωB97M-V energy in a vacuum": -268.0, "ωB97M-V SMD solvation": 245.0, "B3LYP-D4 nuclear motion, with spin and symmetry": 17.9, "total with no outer waters": -5.0, "ωB97M-V change to the model with outer waters": 14.5, "total with 12 outer waters": 9.4}, "species": [{"species": "[Ga(H₂O)₆]³⁺", "spin": "singlet", "coordination_number": 6, "shape": "octahedral", "bonds_to_the_centre": [{"donor": "H₂O", "B3LYP-D4_lengths_Å": [1.991, 1.992, 1.993, 1.997, 1.997, 1.997], "ωB97M-V_bond_orders": [0.4, 0.4, 0.4, 0.41, 0.41, 0.41]}], "ωB97M-V_charges_e": {"Ga": 1.45, "H₂O, on average": 0.26}, "most_positive_proton": {"on": "O", "ωB97M-V_charge_e": 0.459, "B3LYP-D4_bond_length_Å": 0.974}, "ωB97M-V_levels_eV": {"highest filled": -13.334, "lowest empty": 0.024}, "ωB97M-V_dipole_D": 5.44, "ωB97M-V_SMD_solvation_energy_kJ_per_mol": -2002.0, "B3LYP-D4_zero_point_energy_kJ_per_mol": 399.4, "symmetry_number": 24, "searched": {"relaxations by the learned potential": 264, "constitutions ranked by DFT": 7, "forms that DFT began to relax": 4}, "its_clusters_with_outer_waters": [{"hydrogen_bonds_given_to_the_outer_waters": 12, "hydrogen_bonds_taken_from_them": 1, "ωB97M-V_charge_on_them_e": 1.03, "B3LYP-D4_bonds_to_the_centre_Å": {"H₂O": [1.981, 1.985, 1.989, 1.994, 2.031, 2.034]}, "ωB97M-V_chemical_potential_less_that_with_no_outer_waters_kJ_per_mol": -91.6}, {"hydrogen_bonds_given_to_the_outer_waters": 12, "hydrogen_bonds_taken_from_them": 2, "ωB97M-V_charge_on_them_e": 1.04, "B3LYP-D4_bonds_to_the_centre_Å": {"H₂O": [1.981, 1.982, 1.991, 1.997, 2.013, 2.026]}, "ωB97M-V_chemical_potential_less_that_with_no_outer_waters_kJ_per_mol": -92.7}, {"hydrogen_bonds_given_to_the_outer_waters": 12, "hydrogen_bonds_taken_from_them": 1, "ωB97M-V_charge_on_them_e": 1.04, "B3LYP-D4_bonds_to_the_centre_Å": {"H₂O": [1.988, 1.988, 1.991, 1.993, 2.008, 2.031]}, "ωB97M-V_chemical_potential_less_that_with_no_outer_waters_kJ_per_mol": -103.5}]}, {"species": "C₆H₅N₃", "spin": "singlet", "the_ligands'_movable_protons_are_on": {"ring N (like atom 1)": 1}, "most_positive_proton": {"on": "N", "ωB97M-V_charge_e": 0.377, "B3LYP-D4_bond_length_Å": 1.019}, "ωB97M-V_most_negative_donor's_charge_e": -0.27, "ωB97M-V_levels_eV": {"highest filled": -8.981, "lowest empty": 0.652}, "ωB97M-V_dipole_D": 5.94, "ωB97M-V_SMD_solvation_energy_kJ_per_mol": -43.2, "B3LYP-D4_zero_point_energy_kJ_per_mol": 279.1, "symmetry_number": 1, "searched": {"relaxations by the learned potential": 176, "constitutions ranked by DFT": 2, "forms that DFT began to relax": 2}, "its_clusters_with_outer_waters": [{"hydrogen_bonds_given_to_the_outer_waters": 1, "hydrogen_bonds_taken_from_them": 2, "ωB97M-V_charge_on_them_e": -0.08, "ωB97M-V_chemical_potential_less_that_with_no_outer_waters_kJ_per_mol": 19.0}, {"hydrogen_bonds_given_to_the_outer_waters": 1, "hydrogen_bonds_taken_from_them": 2, "ωB97M-V_charge_on_them_e": -0.08, "ωB97M-V_chemical_potential_less_that_with_no_outer_waters_kJ_per_mol": 19.6}, {"hydrogen_bonds_given_to_the_outer_waters": 1, "hydrogen_bonds_taken_from_them": 2, "ωB97M-V_charge_on_them_e": -0.07, "ωB97M-V_chemical_potential_less_that_with_no_outer_waters_kJ_per_mol": 11.4}]}, {"species": "[Ga(C₆H₅N₃)(H₂O)₅]³⁺", "spin": "singlet", "coordination_number": 6, "shape": "octahedral", "opposite_each_other": ["H₂O and H₂O", "H₂O and H₂O", "H₂O and ring N (like atom 1) of C₆H₅N₃"], "bonds_to_the_centre": [{"donor": "ring N (like atom 1) of C₆H₅N₃", "B3LYP-D4_lengths_Å": [2.011], "ωB97M-V_bond_orders": [0.47]}, {"donor": "H₂O", "B3LYP-D4_lengths_Å": [2.007, 2.007, 2.01, 2.015, 2.022], "ωB97M-V_bond_orders": [0.4, 0.39, 0.4, 0.4, 0.39]}], "ωB97M-V_charges_e": {"Ga": 1.38, "C₆H₅N₃": 0.36, "H₂O, on average": 0.25}, "the_ligands'_movable_protons_are_on": {"ring N (like atom 1)": 1}, "most_positive_proton": {"on": "O", "ωB97M-V_charge_e": 0.458, "B3LYP-D4_bond_length_Å": 0.974}, "ωB97M-V_levels_eV": {"highest filled": -9.573, "lowest empty": -0.122}, "ωB97M-V_dipole_D": 17.92, "ωB97M-V_SMD_solvation_energy_kJ_per_mol": -1769.4, "B3LYP-D4_zero_point_energy_kJ_per_mol": 619.5, "symmetry_number": 4, "searched": {"relaxations by the learned potential": 660, "constitutions ranked by DFT": 28, "forms that DFT began to relax": 7}, "B3LYP-D4_harmonic_wavenumbers_cm⁻¹": "19i 53 66 81 82 112 128 135 140 157 165 177 181 200 207 218 226 227 242 311 337 360 399 414 420 448 454 465 482 487 499 513 555 582 652 685 714 729 737 741 764 778 797 801 817 888 918 995 1022 1038 1067 1138 1153 1207 1274 1319 1328 1365 1431 1434 1487 1545 1587 1591 1592 1601 1618 1649 1679 3199 3209 3227 3235 3554 3704 3707 3710 3713 3718 3776 3782 3783 3785 3788", "B3LYP-D4_atoms_Å": "Ga 0.000 0.000 0.000; C 0.929 -2.400 -3.339; C 1.808 -2.984 -4.265; C 3.149 -2.675 -4.100; C 3.602 -1.820 -3.057; C 2.733 -1.245 -2.145; C 1.369 -1.551 -2.304; N 0.234 -1.174 -1.616; N -0.823 -1.727 -2.150; N -0.426 -2.454 -3.166; H 1.450 -3.637 -5.061; H 3.883 -3.097 -4.789; H 4.671 -1.612 -2.978; H 3.082 -0.587 -1.350; O 1.069 1.512 -0.774; O -1.130 -1.403 0.901; O 1.604 -0.813 0.892; O -1.649 0.855 -0.769; O -0.265 1.122 1.661; H -1.119 -2.970 -3.713; H 1.597 1.398 -1.584; H 1.603 2.043 -0.156; H -1.706 -1.962 0.349; H -1.669 -1.104 1.656; H 2.401 -0.257 0.968; H 1.455 -1.220 1.765; H -2.490 0.687 -0.309; H -1.602 1.814 -0.935; H -0.732 1.969 1.546; H 0.525 1.305 2.201", "its_clusters_with_outer_waters": [{"hydrogen_bonds_given_to_the_outer_waters": 11, "hydrogen_bonds_taken_from_them": 1, "ωB97M-V_charge_on_them_e": 0.88, "B3LYP-D4_bonds_to_the_centre_Å": {"ring N (like atom 1) of C₆H₅N₃": [2.038], "H₂O": [1.99, 1.997, 2.001, 2.022, 2.024]}, "ωB97M-V_chemical_potential_less_that_with_no_outer_waters_kJ_per_mol": -73.8}], "the_first_cluster's_B3LYP-D4_atoms_Å": "Ga 0.000 0.000 0.000; C 0.741 -3.102 -2.799; C 1.575 -3.926 -3.572; C 2.938 -3.747 -3.394; C 3.457 -2.787 -2.484; C 2.635 -1.974 -1.720; C 1.248 -2.148 -1.892; N 0.149 -1.536 -1.332; N -0.944 -2.045 -1.833; N -0.616 -2.975 -2.699; H 1.167 -4.659 -4.269; H 3.637 -4.359 -3.969; H 4.541 -2.689 -2.387; H 3.035 -1.239 -1.024; O 1.407 1.028 -1.029; O -1.236 -1.088 1.131; O 1.509 -0.736 1.069; O -1.403 0.830 -1.161; O -0.239 1.555 1.271; H -1.396 -3.463 -3.215; H 1.167 1.934 -1.376; H 2.215 1.173 -0.490; H -1.985 -1.618 0.744; H -1.578 -0.633 1.945; H 2.284 -0.139 1.187; H 1.353 -1.254 1.908; H -2.301 0.386 -1.244; H -1.554 1.792 -0.980; H -0.569 2.376 0.820; H 0.523 1.807 1.871; O 1.685 2.070 3.024; H 1.358 1.419 3.708; H 1.688 2.941 3.448; O 1.082 3.580 -1.723; H 1.892 3.848 -1.210; H 1.227 3.860 -2.640; O -3.742 -0.359 -1.457; H -4.496 0.179 -1.168; H -3.709 -1.131 -0.842; O 1.181 -2.143 3.299; H 1.947 -2.694 3.530; H 0.424 -2.750 3.280; O -3.313 -2.499 0.186; H -3.951 -2.790 0.857; H -3.080 -3.295 -0.320; O 3.277 3.959 -0.206; H 3.193 4.600 0.517; H 3.343 3.085 0.235; O -4.228 -1.618 -3.899; H -3.943 -1.024 -4.610; H -4.047 -1.126 -3.064; O 0.588 0.244 4.656; H 0.869 -0.623 4.291; H -0.340 0.327 4.350; O 3.298 1.341 1.010; H 2.881 1.668 1.847; H 4.225 1.138 1.212; O -1.226 3.394 -0.378; H -0.450 3.691 -0.916; H -1.824 4.148 -0.270; O -1.864 0.421 3.260; H -2.770 0.627 3.536; H -1.567 1.173 2.710; O -2.795 -3.942 -3.991; H -3.361 -3.127 -3.960; H -3.298 -4.623 -3.518"}], "run_times": ["a search by a learned potential (OrbMol-v2, with a cheap continuum), with single points by B3LYP-D4 in C-PCM water in PySCF, 3 runs (3 to 22 atoms): 18 to 231 s each on 8 vCPUs (AMD EPYC).", "relaxation of the likeliest forms by B3LYP-D4 in C-PCM water, in PySCF (19 atoms): 287 s on 8 vCPUs (AMD EPYC).", "a search by a learned potential (OrbMol-v2, with a cheap continuum), with single points and forces by B3LYP-D4 in C-PCM water in PySCF (22 atoms): 124 s on 8 vCPUs (Intel Xeon).", "relaxation of the likeliest forms by B3LYP-D4 in C-PCM water, in PySCF, 2 runs (3 to 14 atoms): 17 to 103 s each on 4 vCPUs (AMD EPYC).", "vibrations by B3LYP-D4 in C-PCM water, in PySCF, 2 runs (3 to 14 atoms): 5 to 401 s each on 4 vCPUs (AMD EPYC).", "def2-TZVPD single points in PySCF, in four functionals in SMD water, and in ωB97M-V also in C-PCM and a vacuum, 5 runs (3 to 19 atoms): 11 to 355 s each on 4 vCPUs (AMD EPYC, Intel Xeon).", "vibrations by B3LYP-D4 in C-PCM water, in PySCF, 2 runs (19 to 30 atoms): 291 to 1,345 s each on 16 vCPUs (AMD EPYC, Intel Xeon).", "a search of outer waters by a learned potential (OrbMol-v2, with a cheap continuum), 7 runs (50 to 66 atoms): 715 to 1,658 s each on 32 vCPUs (AMD EPYC, Intel Xeon).", "relaxation with outer waters by B3LYP-D4 in C-PCM water, in PySCF, 6 runs (50 to 55 atoms): 621 to 1,029 s each on 16 vCPUs (AMD EPYC, Intel Xeon).", "vibrations with outer waters by B3LYP-D4 in C-PCM water, in PySCF, 16 runs (50 to 66 atoms): 1,050 to 3,504 s each on 32 vCPUs (AMD EPYC, Intel Xeon).", "def2-TZVPD single points in PySCF, in three functionals in SMD water, 6 runs (50 to 55 atoms): 852 to 1,136 s each on 16 vCPUs (AMD EPYC, Intel Xeon).", "a search by a learned potential (OrbMol-v2, with a cheap continuum), with single points by B3LYP-D4 in C-PCM water in PySCF (33 atoms): 670 s on 16 vCPUs (AMD EPYC).", "relaxation of the likeliest forms by B3LYP-D4 in C-PCM water, in PySCF (30 atoms): 1,098 s on 16 vCPUs (AMD EPYC).", "a search by a learned potential (OrbMol-v2, with a cheap continuum), with single points and forces by B3LYP-D4 in C-PCM water in PySCF, 2 runs (30 atoms): 560 to 650 s each on 16 vCPUs (AMD EPYC, Intel Xeon).", "def2-TZVPD single points in PySCF, in four functionals in SMD water, and in ωB97M-V also in C-PCM and a vacuum, 4 runs (30 atoms): 1,004 to 1,195 s each on 8 vCPUs (AMD EPYC).", "relaxation with outer waters by B3LYP-D4 in C-PCM water, in PySCF (66 atoms): 1,537 s on 32 vCPUs (Intel Xeon).", "def2-TZVPD single points in PySCF, in three functionals in SMD water (66 atoms): 1,504 s on 32 vCPUs (AMD EPYC)."]}